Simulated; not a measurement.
{"formula": "BaSrZnP2", "space_group": "Cmc2_1", "property": "lattice thermal conductivity", "of": {"temperature_K": 600}, "method": {"name": "the phonons' Boltzmann equation with three-phonon, four-phonon and isotope scattering, and wave-like tunnelling between branches, on forces from r²SCAN+rVV10", "program": "The DFT code, phono3py 4.13 and FourPhonon 1.3, with our own scripts for the force constants", "known_error": "In our test of r²SCAN near 300 K on 7 crystals with such strongly damped phonons, it was typically a factor of 1.4 from the measured value, and mostly too low."}, "notes": ["The crystal is taken as perfectly ordered, and any mixing of its elements on one kind of site, as in a solid solution, would usually lower the conductivity, and greatly if their masses differ widely.", "The conductivity is a mean over directions, for the perfect lattice as it is at 0 K, whether or not that survives to this temperature.", "The force constants were fitted to the forces in 142 randomly displaced supercells, with Born charges found by perturbation theory with r²SCAN.", "The strongest bonds set the cubic forces' share, which says little of a loosely held atom.", "The carriers' medians are weighted by the heat that each mode carries, and that of the free path needn't be the product of the other two. These medians follow whichever modes still carry the heat, so more scattering can raise them.", "Branches are counted from the lowest at each wavevector.", "The phonons' mesh has 810 wavevectors, and a listed mode's share of the heat is that of all its equivalent wavevectors together. The modes nearest Γ also stand for the longer waves that the mesh misses, so their shares, and those of the lowest frequencies, depend on the mesh. The four-phonon rates are sampled at random, so the lifetime and share of a mode that is scattered mostly that way can be far off.", "Tunnelling between branches is in the conductivity, and is left out of the shares of the heat and of the medians.", "Wavevectors q are in the reciprocal axes of the conventional cell. After ≡ comes the shortest equivalent one."], "caution": "Some of these results are doubtful; see the notes after them.", "values": {"conductivity_W_per_m_K": 0.86, "conductivity_by_axis_W_per_m_K": {"a": 1.2, "b": 0.61, "c": 0.78}, "isotopically_pure_conductivity_W_per_m_K": 0.87, "conductivity_in_100_nm_grains_W_per_m_K": 0.74, "conductivity_by_axis_within_one_100_nm_grain_W_per_m_K": {"a": 1.0, "b": 0.54, "c": 0.69}, "frequency_below_which_heat_is_carried_in_100_nm_grains_cm-1": {"50%": 46, "90%": 147}, "percent_of_heat_by_the_lowest_three_branches_in_100_nm_grains": 71, "lattice_thermal_diffusivity_mm2_per_s": 0.56, "isochoric_heat_capacity_MJ_per_m3_K": 1.54, "heat_carriers": {"median_free_path_nm": 9.4, "median_speed_km_per_s": 2.3, "median_lifetime_ps": 4.2, "percent_of_heat_capacity_that_carries_half_the_heat": 0.66}, "frequency_below_which_heat_is_carried_cm-1": {"50%": 42, "90%": 130}, "percent_of_heat_by_frequency_cm-1": {"0 to 20": 15, "20 to 40": 32, "40 to 60": 24, "60 to 80": 9, "80 to 100": 5, "100 to 120": 3, "120 to 140": 2, "140 to 160": 3, "160 to 180": 2, "over 180": 4}, "percent_of_heat_by_branch": {"1": 23, "2": 27, "3": 26, "4": 2, "5": 2, "6": 2, "7 to 30": 19}, "modes_that_carry_the_most_heat": [{"branch": 3, "at": "q = (1/15, 0, 0)", "equivalent_wavevectors": 2, "frequency_cm-1": 25, "speed_km_per_s": 4.7, "lifetime_ps": 25, "percent_of_heat": 5.3}, {"branch": 3, "at": "q = (1/15, 0, 1/9)", "equivalent_wavevectors": 4, "frequency_cm-1": 33, "speed_km_per_s": 4.5, "lifetime_ps": 10.0, "percent_of_heat": 3.3}, {"branch": 1, "at": "q = (1/15, 0, 0)", "equivalent_wavevectors": 2, "frequency_cm-1": 15, "speed_km_per_s": 2.8, "lifetime_ps": 39, "percent_of_heat": 3.0}, {"branch": 3, "at": "q = (1/15, 1/3, 1/9)", "equivalent_wavevectors": 8, "frequency_cm-1": 45, "speed_km_per_s": 4.3, "lifetime_ps": 4.3, "percent_of_heat": 2.6}, {"branch": 2, "at": "q = (0, 0, 1/9)", "equivalent_wavevectors": 2, "frequency_cm-1": 15, "speed_km_per_s": 2.9, "lifetime_ps": 35, "percent_of_heat": 2.6}, {"branch": 3, "at": "q = (1/15, 1/3, 0)", "equivalent_wavevectors": 4, "frequency_cm-1": 40, "speed_km_per_s": 4.5, "lifetime_ps": 5.4, "percent_of_heat": 2.2}, {"branch": 3, "at": "q = (0, 1/3, 1/9)", "equivalent_wavevectors": 4, "frequency_cm-1": 36, "speed_km_per_s": 4.1, "lifetime_ps": 6.3, "percent_of_heat": 2.1}, {"branch": 2, "at": "q = (1/15, 1/3, 0)", "equivalent_wavevectors": 4, "frequency_cm-1": 21, "speed_km_per_s": 2.5, "lifetime_ps": 15, "percent_of_heat": 1.9}], "heat_capacity_weighted_anharmonic_linewidth_percent_of_frequency": 7.0, "cubic_forces_at_classical_thermal_displacements_percent_of_harmonic": 26, "four_phonon_percent_of_heat_carrying_phonons_scattering": 19, "tunnelling_percent_of_conductivity": 22}, "structure": {"cell": {"a": 4.283, "b": 16.691, "c": 7.419}, "sites": [["Ba", "4a", 0, 0.2057, 0], ["Sr", "4a", 0, 0.0317, 0.3166], ["Zn", "4a", 0, 0.4109, 0.167], ["P", "4a", 0, 0.1582, 0.594], ["P", "4a", 0, 0.4436, 0.5218]], "relaxed_in": "r²SCAN+rVV10", "starting_structure": "a calculated one, made by putting other elements into a structure from the Materials Project or the Crystallography Open Database and relaxing it with the learned potential PET-OMat"}, "ground_state": {"method": "r²SCAN+rVV10", "program": "dft", "energy_above_hull_meV_per_atom": 0, "magnetic_order": "none"}, "notes_on_the_results": {"notes": ["The conductivity would be 23% higher without four-phonon scattering, and unchanged in the relaxation-time approximation.", "Our own correction for the longest sound waves, which phono3py's mesh samples poorly, gives 11% of the conductivity.", "The grains' walls are taken to scatter every phonon. The conductivity in grains includes 0.19 W/(m K) of tunnelling, which was calculated again with the walls' scattering added to the modes' widths. The values by axis within one grain include tunnelling.", "Tunnelling isn't calculated again for the mean values without four-phonon scattering and with one isotope of each element, but is held at 0.19 W/(m K).", "By the fitted force constants, the lowest optical mode at Γ is 65 cm⁻¹, moving the atoms mostly along a, with 94% of its kinetic energy on Ba; and the lowest mode of the waves that double the cell, at q = (1, 0, 1/2) ≡ (0, 1, 1/2), is 37 cm⁻¹, with 50% of its kinetic energy on Ba, 26% on Zn and 14% on Sr. Under 40 cm⁻¹ the fit can be off by tens of cm⁻¹, and can hide a weak instability. A mode can be low because its atoms are heavy, so these shares needn't show which atom is held most loosely.", "At 600 K its phonons are strongly damped. Heat then also shifts their frequencies, which is left out, and can change the value by a third or more.", "A separate calculation of its harmonic spectrum, by frozen waves, found no imaginary mode at its own wavevectors.", "The remaining notes are on the crystal's structure and ground state.", "At its size, the gap in r²SCAN+rVV10 is typically 20 to 40% too narrow, by our tests, and can be under half the real one."]}, "run_times": {"this_property": ["Drawing of randomly displaced supercells: 1 s on 4 vCPUs (Intel Xeon).", "r²SCAN+rVV10 single point, 142 runs: from 6 s (30 atoms, 2×2×2 k-mesh) to 29 s (50 atoms, 18 k-points) on 16 vCPUs, summing to 30 min.", "r²SCAN+rVV10 single point, 4 runs (40 atoms, 4 k-points): 18 to 21 s each on 4 vCPUs (AMD EPYC), summing to 80 s.", "r²SCAN DFPT permittivity and Born charges with their ground state (10 atoms, 120 k-points, further k-points of its own for the field's response): 8.5 min on 4 vCPUs (AMD EPYC 7R13).", "phono3py and FourPhonon, phonon Boltzmann transport with three-phonon scattering and randomly sampled four-phonon processes, after a fit of force constants to given forces (10 atoms, 810 three-phonon q-points): 3.0 min on 16 vCPUs (AMD EPYC).", "Together these used 9.4 vCPU-hours."]}}